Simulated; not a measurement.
{"formula": "LaGdO2Cl2", "space_group": "P4mm", "property": "orbital make-up of the electronic states", "method": {"name": "r²SCAN, with Löwdin's projections of the states", "program": "our DFT code", "known_error": "In our tests on 61 crystals, our DFT code and VASP agreed within 0.05 eV on a centre and 1 point on a share nine times in ten, but another choice of orbitals often changes a share by 10 to 60% of itself, and typically moves a centre by 0.1 eV, or by 0.3 for an early metal's d and 0.7 for a metal's p."}, "notes": ["Our DFT code projects the states on free atoms' orbitals, made orthogonal by Löwdin's method, and our own script averages over energy, so counts and shares are approximate.", "A shell's centre is the mean energy of the middle 80% of its filled states, over all its element's atoms, and its marks are the means around their 10% and 90% points. Its count includes its share of the bonds, so a formally empty shell has one too.", "What a shell has below the lowest energy that is counted, as in the 2s bands of N, O and F, is left out, so its count can be short.", "r²SCAN puts Gd's filled 4f states about 3 eV too high, and its empty ones too low.", "Energies are from the valence-band top, and states are counted down to −12 eV. A shell may have gaps between its marks, so its centre is a mean and needn't be a level. Weight in a distant band can pull a mark far out, and the centre too.", "The shares of the highest filled and the lowest empty state are means over any states that are degenerate with them. Those within 0.3 eV can differ, since a flatter band nearby can outweigh that state.", "The rest of the states lies in shells that aren't named, such as most elements' outer s, or in no orbital, as between the atoms. Most metals' empty p shells aren't projected on, so their neighbours' counts and shares take in part of that weight.", "The d shells of La and Gd are wide enough to take in part of the neighbours' states, so their weight in the filled states can be too high.", "The f shell of La is empty in the free atom, so its count is mixed in from other states, and its weight in the filled states depends much on the projection.", "r²SCAN puts the empty f levels of La too low, so their share of the lowest empty states can be too high.", "These states are calculated without spin–orbit coupling, which would split Gd 4f.", "The remaining notes are on the crystal's structure and ground state.", "The gap in r²SCAN is typically 20 to 30% too narrow, by our tests.", "r²SCAN can choose the wrong magnetic order, or give one to a crystal that really has none."], "values": {"filled_shells": {"La 5d": {"electrons_per_atom": 1.2, "centre_eV": -2.04, "lower_mark_eV": -3.2, "upper_mark_eV": -0.7}, "La 4f": {"electrons_per_atom": 0.2, "centre_eV": -1.06, "lower_mark_eV": -2.4, "upper_mark_eV": -0.2}, "Gd 5d": {"electrons_per_atom": 1.2, "centre_eV": -1.95, "lower_mark_eV": -3.1, "upper_mark_eV": -0.8}, "Gd 4f": {"electrons_per_atom": 7.1, "centre_eV": -2.53, "lower_mark_eV": -2.7, "upper_mark_eV": -2.0}, "O 2p": {"electrons_per_atom": 4.8, "centre_eV": -1.23, "lower_mark_eV": -2.6, "upper_mark_eV": -0.2}, "Cl 3p": {"electrons_per_atom": 5.4, "centre_eV": -1.87, "lower_mark_eV": -3.2, "upper_mark_eV": -0.5}}, "shares_within_0.3_eV_of_the_valence_band_top_percent": {"O 2p": 72, "Cl 3p": 17, "Gd 4f": 3, "La 5d": 2, "La 4f": 2, "Gd 5d": 1, "the rest": 3}, "shares_within_0.3_eV_of_the_conduction_band_bottom_percent": {"Gd 4f": 96, "Gd 5d": 1, "La 4f": 1, "La 5d": 1, "the rest": 1}, "shares_of_the_highest_filled_state_percent": {"O 2p": 59, "Cl 3p": 33, "La 5d": 2, "Gd 4f": 1, "Gd 5d": 1, "La 4f": 1, "the rest": 2}, "shares_of_the_lowest_empty_state_percent": {"Gd 4f": 45, "La 5d": 18, "La 4f": 16, "Gd 5d": 11, "O 2p": 1, "the rest": 9}}, "structure": {"cell": {"a": 4.029, "c": 6.857}, "sites": [["La", "1a", 0, 0, 0], ["Gd", "1b", 0.5, 0.5, 0.3443], ["O", "2c", 0.5, 0, 0.1828], ["Cl", "1a", 0, 0, 0.541], ["Cl", "1b", 0.5, 0.5, 0.8013]], "relaxed_in": "r²SCAN", "starting_structure": "a calculated one from the Materials Project"}, "ground_state": {"method": "r²SCAN", "program": "our DFT code", "energy_above_hull_meV_per_atom": 13, "magnetic_order": "antiferromagnetic"}, "run_times": {"this_property": ["Our DFT code, r²SCAN single point with density of states (12 atoms, 100 k-points, 800-point k-mesh for the density of states, spin-polarised): 77 s on 16 vCPUs (Intel Xeon)."]}}